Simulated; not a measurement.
{"formula": "SrGd2Co2O7", "space_group": "P2_1", "property": "altermagnetism and spin splitting", "method": {"name": "r²SCAN+U (U = 2.3 eV on Co)", "program": "dft", "known_error": "Its classing of a given order agreed with a second analysis for all 137 antiferromagnets in our tests, and r²SCAN overstated the largest splitting by 40% in the one metal that we set against photoemission (Yang et al., arXiv:2405.12575)."}, "notes": ["These values belong to the calculated collinear order, which may well not be the real one, and another order would have others.", "The remaining notes are on the crystal's structure and ground state.", "In our tests on oxides, the gap in r²SCAN with a U missed measured ones by 0.5 eV on average, and was about as often too wide as too narrow.", "r²SCAN+U can choose the wrong magnetic order, or give one to a crystal that really has none.", "With a U, an order of the d orbitals can distort a crystal far more than it really does."], "structure": {"cell": {"a": 5.452, "b": 5.473, "c": 19.514, "beta": 90.15}, "sites": [["Sr", "2a", 0.0036, 0, 0.2515], ["Sr", "2a", 0.4909, 0.4879, 0.2511], ["Gd", "2a", 0.0207, 0.0125, 0.4314], ["Gd", "2a", 0.0235, 0.011, 0.0685], ["Gd", "2a", 0.4794, 0.4653, 0.0682], ["Gd", "2a", 0.4836, 0.4704, 0.4312], ["Co", "2a", 0.0035, 0.9956, 0.6471], ["Co", "2a", 0.004, 0.9946, 0.848], ["Co", "2a", 0.492, 0.4821, 0.8446], ["Co", "2a", 0.4965, 0.4885, 0.6492], ["O", "2a", 0.0377, 0.0306, 0.7451], ["O", "2a", 0.043, 0.4438, 0.4559], ["O", "2a", 0.0508, 0.4361, 0.0419], ["O", "2a", 0.2408, 0.2506, 0.3429], ["O", "2a", 0.2414, 0.7457, 0.8561], ["O", "2a", 0.2426, 0.2369, 0.6265], ["O", "2a", 0.2428, 0.7371, 0.3588], ["O", "2a", 0.2452, 0.7309, 0.1431], ["O", "2a", 0.2446, 0.7494, 0.6428], ["O", "2a", 0.253, 0.2372, 0.1598], ["O", "2a", 0.2536, 0.244, 0.8736], ["O", "2a", 0.4486, 0.0429, 0.0421], ["O", "2a", 0.4507, 0.0477, 0.4584], ["O", "2a", 0.4708, 0.4593, 0.7504]], "relaxed_in": "r²SCAN+U (U = 2.3 eV on Co)", "starting_structure": "a calculated one from the Materials Project"}, "values": {"is_altermagnet": true, "largest_spin_moment_within_a_sphere_μB": 6.85, "wave_type": "d", "mean_splitting_in_the_top_1_eV_of_filled_states_eV": 0.034, "mean_splitting_in_the_bottom_1_eV_of_empty_states_eV": 0.01, "largest_splitting_in_those_filled_states_eV": 0.18, "is_clearly_below_other_sorts_of_order": null}, "ground_state": {"method": "r²SCAN+U", "program": "dft", "energy_above_hull_meV_per_atom": 38, "magnetic_order": "antiferromagnetic", "kind_of_order_is_decided_in_this_method": false}, "notes_on_the_results": {"notes": ["In the calculated order, Co spins are opposed in all of the Co2–Co3 pairs at 3.77 Å and in none of the Co1–Co4 pairs at 3.81 Å. In the calculated order, Gd spins are parallel out to 3.56 Å, and opposed in all of the Gd1–Gd4 pairs at 3.81 Å and in all of the Gd2–Gd3 pairs at 3.82 Å. An element's sites are numbered as they come in the structure. The real crystal's pattern can be another.", "It is an altermagnet, of d-wave type. No translation or inversion takes one spin's atoms to the other's, but a twofold screw rotation does. So the two spins' bands are split, with a sign that changes across two surfaces through Γ. Of the orders that were searched, the best that isn't an altermagnet lies 1.6 meV per Gd or Co atom higher. An order that alternates from cell to cell is no altermagnet. For each of the 7 distinct ways to double the cell, the one that is most like this order was also run, with no atom moved from this order's own relaxed structure. The lowest of those, which alternates across the (001) planes, lies 10 meV per Gd or Co atom higher. The energy that is given for the best other order counts the lowest of the doubled cells too.", "The splittings leave out spin–orbit coupling, and are between each band and the same band of the other spin at its k-point. A mean splitting is over a mesh of 251 k-points that is skewed to keep off the planes where symmetry allows no splitting. The largest splitting found in the top 1 eV of the filled states is 0.18 eV, between −0.82 and −0.64 eV from the valence top, at a point near k = (0.29, 0.29, 0). Bands are paired in order of energy, which understates a splitting where they cross. Here k is in the reciprocal axes of the conventional cell.", "Its class and wave type belong to the distorted crystal, and can be others in space group P4_2/mnm, with which the relaxation began.", "The remaining notes are on the crystal's structure and ground state.", "The crystal's relaxation began in space group P4_2/mnm with 48 atoms in the primitive cell, and didn't keep that symmetry.", "Against the structure on which the magnetic orders were first compared, the lowest one's relaxation shifts atoms by up to 0.10 Å."]}, "run_times": {"this_property": ["r²SCAN+U single point with band energies (48 atoms, 32 k-points, bands at 125 k-points, spin-polarised): 2.5 min on 16 vCPUs (AMD EPYC).", "r²SCAN+U single point, 8 runs (spin-polarised): from 2.6 min to 18 min (both of those: 96 atoms, 32 k-points) on 16 vCPUs, summing to 51 min.", "Together these used 14 vCPU-hours."]}}